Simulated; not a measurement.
{"material": "amorphous SiO₂/largely crystalline HfO₂ with an oxide layer of 50% B and 50% Dy", "family": "dipole layers between amorphous silica and largely crystalline hafnia", "design": {"dopant": "B", "codopant": "Dy", "share": 50}, "added_cations_1e14_per_cm2": {"B": 3.63, "Dy": 3.63}, "method": "Learned potentials made this structure. NEP89 quenched the two films, and PET-MAD relaxed them, and then, with every mass set to 25 u, melted the middle of the stack at 5000 K, held it at 3200 K for 4.5 ps, cooled it to 1400 K in 9 ps and then to 100 K, and relaxed it. r²SCAN in our DFT code at 500 eV (PAW, Γ point, dipole correction) then relaxed it for up to 12 steps, towards 0.12 eV/Å. Atoms tagged 0 stayed where the potentials put them, and those tagged 2 moved as one body. The undoped stacks' and crystalline oxides' values were calculated beforehand in our DFT code, with the same PAW files. A threshold shift is the vacuum step of a blank, which is the same stack with a layer of HfO₂, less this stack's. The learned potential is poor for open 4f shells, so it melted Y in place of Dy, and only the DFT relaxation tells the two apart. There Dy is trivalent, with its 4f electrons held in the core, so their levels are left out of the gap.", "check_against_measurements": "This method missed its check: for six elements, differences between mean shifts were 0.32 V off, where 0.25 was allowed and predicting no change gives 0.44. That supports a large change's direction, and not its size. The other quantities are unchecked. No measured shift was compared for B. Measured with Dy alone, in other stacks: about −0.25 V from a 1 nm cap, of which an unknown share reached the interface (Van Elshocht et al., Journal of Vacuum Science and Technology B 27, 209, 2009).", "limits": "There is no silicon channel, gate metal or fixed charge, and the layer was put at the interface by hand. The potentials have no explicit long-range electrostatics. PET-MAD's energies favour large dipoles more than r²SCAN's do, so it probably exaggerates differences between layers. The slab's free faces can set its gap. The melt's height is fixed by an assumed volume for each oxide, which the added thickness mostly repeats.", "note": "This is one small glass. Its step scatters from glass to glass by 0.6 to 1.2 V, depending on the layer, so only the mean of many is a prediction. A state's shares are as our DFT code divides it among the atoms, and another division would give other shares.", "caution": "Some of these results are doubtful; see the notes after them.", "zero_of_the_shifts": "The blank only adds HfO₂ to HfO₂, which should shift nothing, yet its vacuum step lies 0.26 ± 0.05 V from that of the stack with no layer, for an unknown cause. So the zero of these shifts is unsure by about that much, and those from the blank were mostly more negative than the measured ones.", "threshold_shift_of_all_cells_V": {"mean": -0.361, "standard_error": 0.077, "cells": 128, "mean_from_the_stack_with_no_layer": -0.097}, "r2SCAN": {"vacuum_step_hafnia_less_silica_eV": -3.263, "slab_gap_eV": 2.696, "highest_filled_state_shares": {"O": 0.94, "Si": 0.02, "Hf": 0.01, "Dy": 0.02, "B": 0.0}, "lowest_empty_state_shares": {"O": 0.39, "Si": 0.0, "Hf": 0.61, "Dy": 0.0, "B": 0.0}, "threshold_shift_V": 1.335, "largest_force_left_eV_per_angstrom": 0.086, "dopants": {"B": {"effective_coordination_number": 2.99, "oxygen_bond_angstrom": 1.368, "share_of_its_oxygens_on_Si": 0.33, "share_of_its_oxygens_on_Hf": 0.67}, "Dy": {"effective_coordination_number": 4.85, "oxygen_bond_angstrom": 2.243, "share_of_its_oxygens_on_Si": 0.55, "share_of_its_oxygens_on_Hf": 0.6}}, "Si_O_Si_bridges": 40, "oxygens_on_one_Si": 16, "O_O_bonds": 0}, "structure_from_the_learned_potentials": {"cell_angstrom": [10.5, 10.5, 29.0], "elements": "O O O O Si O O Si Si Si O O Si O O O O Si Si O O O O O Si Si O Si O O O O O Si Si Si O Si Si Si Si O O O O O O Si O O O O O O O O O O Si Si Si O O Si O O Si O O O Si O O O O O Hf O O Hf O O O O Hf O O O O O O O Hf O Hf O Hf O O Hf O O Hf Hf Hf Hf O Hf Hf O O Hf O O Hf O O O O O O Hf Hf O Hf O O O O O Hf Hf Hf O O Hf O Hf O O Hf O O O Dy O B O O B Dy O O O O Dy B O O O B Dy O O", "tags": "10110100000110001001000101100101011111111000110110010101111011101001000121111222212212211111221112221112111221121212212121112112121222221221122211111111111111111111", "positions_angstrom": [[1.167, 2.719, 9.646], [8.428, 9.501, 7.448], [1.558, 1.003, 12.116], [6.886, 5.924, 14.734], [6.46, 1.243, 5.972], [6.459, 0.32, 14.649], [7.334, 5.438, 5.689], [0.918, 10.482, 6.486], [5.293, 10.36, 8.216], [8.407, 6.592, 6.147], [3.147, 2.494, 6.055], [9.572, 2.389, 11.141], [6.523, 9.491, 13.791], [2.041, 4.934, 6.025], [6.105, 4.55, 7.938], [6.341, 0.931, 7.564], [5.367, 10.319, 9.836], [0.314, 2.493, 8.298], [7.405, 8.448, 8.144], [1.777, 9.563, 10.373], [0.814, 1.424, 7.208], [8.409, 8.034, 5.316], [5.873, 8.886, 7.755], [1.305, 6.816, 13.561], [0.693, 5.272, 6.893], [6.771, 9.94, 10.609], [4.782, 4.317, 16.091], [3.574, 0.929, 6.1], [9.287, 2.164, 8.692], [5.345, 3.121, 10.148], [3.861, 0.274, 7.576], [1.338, 8.524, 15.754], [2.281, 0.068, 5.588], [0.569, 9.27, 9.323], [2.734, 7.562, 13.243], [0.296, 3.456, 10.846], [4.609, 5.566, 9.822], [0.765, 6.244, 9.694], [9.111, 1.267, 10.039], [7.504, 4.952, 13.5], [1.406, 9.886, 11.963], [7.872, 6.982, 7.639], [10.147, 10.115, 5.537], [5.003, 0.852, 5.302], [6.682, 9.584, 12.17], [0.068, 7.736, 9.739], [0.218, 3.897, 7.557], [5.264, 3.576, 11.774], [2.529, 9.12, 12.88], [9.927, 5.966, 6.122], [1.153, 6.205, 8.12], [7.746, 8.561, 14.417], [7.592, 0.254, 5.311], [2.12, 6.098, 10.529], [3.555, 4.084, 8.065], [7.653, 0.785, 10.451], [5.469, 9.5, 18.137], [6.396, 4.671, 12.279], [1.547, 9.608, 16.843], [6.264, 4.364, 6.307], [3.595, 5.74, 11.082], [9.989, 10.428, 9.717], [10.4, 4.965, 10.299], [4.898, 4.13, 8.979], [0.648, 7.691, 19.833], [6.743, 2.852, 5.857], [3.355, 4.049, 6.44], [1.136, 3.364, 12.216], [0.94, 9.397, 7.69], [4.732, 4.597, 5.751], [8.635, 9.6, 5.839], [7.453, 8.698, 9.763], [4.602, 9.504, 21.883], [8.499, 7.718, 20.003], [7.713, 3.553, 14.275], [5.771, 2.596, 17.901], [1.846, 5.99, 19.522], [7.371, 0.757, 23.643], [2.074, 9.502, 21.677], [0.831, 2.504, 23.265], [7.371, 7.76, 23.654], [6.058, 0.79, 19.768], [7.371, 4.252, 23.649], [4.928, 4.258, 23.691], [1.56, 2.483, 15.774], [4.928, 7.752, 23.694], [4.607, 2.506, 21.878], [5.914, 7.731, 19.839], [0.149, 3.533, 16.726], [5.899, 4.254, 19.794], [0.379, 9.423, 18.03], [2.996, 0.72, 19.927], [6.076, 2.504, 23.272], [9.85, 9.503, 21.886], [4.564, 7.701, 18.232], [0.455, 6.078, 17.915], [4.564, 4.319, 18.158], [4.929, 0.756, 23.694], [7.322, 6.012, 21.694], [6.075, 9.504, 23.275], [0.67, 4.209, 19.596], [3.194, 7.814, 19.967], [7.001, 2.545, 19.559], [0.826, 6.004, 23.267], [1.931, 2.593, 19.606], [1.794, 9.339, 19.645], [5.165, 8.601, 13.979], [3.488, 7.754, 22.162], [6.071, 6.005, 23.275], [0.361, 1.309, 19.334], [0.782, 2.022, 14.105], [8.735, 7.756, 22.176], [3.212, 4.324, 19.999], [7.321, 9.506, 21.69], [7.491, 7.254, 15.969], [4.605, 6.006, 21.875], [10.184, 4.258, 23.696], [8.354, 5.937, 17.944], [2.124, 7.757, 23.641], [8.44, 4.325, 20.004], [9.851, 6.008, 21.882], [7.074, 5.979, 19.603], [7.016, 9.418, 19.464], [3.02, 2.763, 17.953], [3.491, 4.255, 22.159], [9.512, 7.129, 15.884], [1.754, 0.654, 16.558], [2.078, 2.507, 21.677], [7.951, 8.691, 17.717], [2.125, 4.251, 23.634], [9.699, 4.353, 18.213], [3.493, 0.754, 22.16], [8.739, 4.256, 22.174], [10.184, 0.756, 23.694], [9.854, 2.508, 21.882], [0.83, 9.502, 23.267], [3.44, 7.276, 14.754], [8.742, 0.755, 22.171], [2.124, 0.752, 23.631], [3.644, 2.427, 15.252], [9.653, 7.706, 18.254], [2.075, 6.011, 21.681], [10.182, 7.752, 23.698], [7.327, 2.51, 21.688], [9.687, 7.655, 13.465], [3.802, 4.339, 11.888], [3.68, 3.779, 15.539], [5.735, 6.027, 18.03], [8.756, 5.811, 12.961], [1.161, 2.106, 12.804], [6.005, 2.371, 14.656], [2.874, 9.255, 17.847], [2.447, 4.396, 15.47], [5.313, 2.298, 12.697], [8.838, 2.341, 18.471], [4.418, 0.848, 18.156], [4.661, 7.877, 14.995], [3.773, 6.926, 12.174], [3.129, 6.08, 17.943], [10.465, 9.323, 12.384], [9.51, 1.371, 19.215], [1.41, 6.349, 15.773], [8.657, 0.572, 19.961], [5.279, 7.774, 16.209]]}, "structure_after_r2SCAN": {"cell_angstrom": [10.5, 10.5, 29.0], "elements": "O O O O Si O O Si Si Si O O Si O O O O Si Si O O O O O Si Si O Si O O O O O Si Si Si O Si Si Si Si O O O O O O Si O O O O O O O O O O Si Si Si O O Si O O Si O O O Si O O O O O Hf O O Hf O O O O Hf O O O O O O O Hf O Hf O Hf O O Hf O O Hf Hf Hf Hf O Hf Hf O O Hf O O Hf O O O O O O Hf Hf O Hf O O O O O Hf Hf Hf O O Hf O Hf O O Hf O O O Dy O B O O B Dy O O O O Dy B O O O B Dy O O", "tags": "10110100000110001001000101100101011111111000110110010101111011101001000121111222212212211111221112221112111221121212212121112112121222221221122211111111111111111111", "positions_angstrom": [[1.189, 2.718, 9.634], [8.428, 9.501, 7.448], [1.737, 1.04, 11.965], [7.12, 5.804, 14.58], [6.46, 1.243, 5.972], [6.643, 0.295, 14.689], [7.334, 5.438, 5.689], [0.918, 10.482, 6.486], [5.293, 10.36, 8.216], [8.407, 6.592, 6.147], [3.147, 2.494, 6.055], [9.629, 2.369, 11.151], [6.674, 9.505, 13.756], [2.041, 4.934, 6.025], [6.105, 4.55, 7.938], [6.341, 0.931, 7.564], [5.384, 10.321, 9.844], [0.314, 2.493, 8.298], [7.405, 8.448, 8.144], [1.867, 9.543, 10.306], [0.814, 1.424, 7.208], [8.409, 8.034, 5.316], [5.873, 8.886, 7.755], [1.474, 6.821, 13.385], [0.693, 5.272, 6.893], [6.809, 9.964, 10.574], [5.038, 4.293, 15.842], [3.574, 0.929, 6.1], [9.287, 2.164, 8.692], [5.343, 3.119, 10.146], [3.861, 0.274, 7.576], [1.465, 8.469, 15.496], [2.281, 0.068, 5.588], [0.603, 9.261, 9.312], [2.88, 7.623, 13.096], [0.334, 3.452, 10.839], [4.655, 5.576, 9.783], [0.804, 6.232, 9.697], [9.151, 1.262, 10.033], [7.745, 4.935, 13.269], [1.552, 9.928, 11.875], [7.872, 6.982, 7.639], [10.147, 10.115, 5.537], [5.003, 0.852, 5.302], [6.818, 9.642, 12.155], [0.124, 7.732, 9.784], [0.218, 3.897, 7.557], [5.38, 3.623, 11.738], [2.684, 9.19, 12.813], [9.927, 5.966, 6.122], [1.153, 6.205, 8.12], [7.849, 8.49, 14.338], [7.592, 0.254, 5.311], [2.166, 6.056, 10.532], [3.555, 4.084, 8.065], [7.678, 0.811, 10.413], [5.668, 9.392, 17.92], [6.575, 4.699, 12.116], [1.836, 9.482, 16.606], [6.264, 4.364, 6.307], [3.668, 5.76, 11.038], [10.038, 10.421, 9.747], [10.438, 4.958, 10.306], [4.898, 4.13, 8.979], [0.918, 7.587, 19.547], [6.743, 2.852, 5.857], [3.355, 4.049, 6.44], [1.197, 3.365, 12.208], [0.94, 9.397, 7.69], [4.732, 4.597, 5.751], [8.635, 9.6, 5.839], [7.478, 8.703, 9.762], [4.87, 9.383, 21.62], [8.779, 7.588, 19.747], [8.04, 3.516, 13.977], [6.018, 2.49, 17.592], [2.105, 5.879, 19.267], [7.639, 0.637, 23.379], [2.341, 9.381, 21.413], [1.099, 2.384, 23.002], [7.638, 7.639, 23.391], [6.265, 0.698, 19.484], [7.638, 4.132, 23.386], [5.195, 4.137, 23.428], [1.912, 2.347, 15.649], [5.195, 7.631, 23.43], [4.874, 2.386, 21.614], [6.182, 7.61, 19.609], [0.509, 3.31, 16.673], [6.167, 4.146, 19.52], [0.658, 9.392, 17.793], [3.242, 0.599, 19.596], [6.344, 2.384, 23.008], [10.117, 9.383, 21.622], [4.82, 7.579, 18.024], [0.72, 5.962, 17.659], [4.832, 4.237, 17.902], [5.196, 0.636, 23.43], [7.59, 5.892, 21.43], [6.342, 9.383, 23.011], [0.94, 4.128, 19.409], [3.467, 7.677, 19.747], [7.218, 2.412, 19.277], [1.093, 5.884, 23.004], [2.184, 2.485, 19.34], [2.083, 9.211, 19.386], [5.264, 8.683, 13.897], [3.755, 7.634, 21.899], [6.338, 5.885, 23.011], [0.572, 1.282, 19.065], [1.033, 1.897, 14.042], [9.002, 7.635, 21.913], [3.488, 4.203, 19.753], [7.588, 9.385, 21.426], [7.643, 7.107, 15.843], [4.872, 5.886, 21.611], [10.451, 4.138, 23.433], [8.624, 5.819, 17.701], [2.392, 7.637, 23.377], [8.719, 4.212, 19.765], [10.118, 5.887, 21.618], [7.364, 5.88, 19.347], [7.24, 9.323, 19.216], [3.272, 2.71, 17.699], [3.758, 4.135, 21.896], [9.712, 7.094, 15.747], [2.32, 0.499, 16.431], [2.345, 2.386, 21.413], [8.185, 8.617, 17.518], [2.392, 4.131, 23.37], [9.979, 4.249, 18.018], [3.76, 0.634, 21.897], [9.006, 4.136, 21.911], [10.452, 0.635, 23.431], [10.121, 2.388, 21.619], [1.097, 9.381, 23.003], [3.599, 7.25, 14.6], [9.009, 0.635, 21.908], [2.392, 0.632, 23.367], [3.961, 2.331, 15.128], [9.926, 7.635, 17.946], [2.342, 5.89, 21.418], [10.449, 7.632, 23.435], [7.594, 2.39, 21.424], [9.849, 7.709, 13.386], [3.942, 4.424, 11.937], [3.948, 3.704, 15.307], [6.05, 5.936, 17.757], [8.943, 5.882, 12.768], [1.32, 2.085, 12.717], [6.35, 2.394, 14.586], [3.107, 8.947, 17.582], [2.696, 4.282, 15.221], [5.479, 2.38, 12.711], [9.029, 2.24, 18.19], [4.622, 0.755, 17.712], [4.819, 7.848, 14.841], [3.914, 7.024, 12.021], [3.412, 5.942, 17.715], [10.625, 9.398, 12.376], [9.726, 1.291, 18.932], [1.659, 6.247, 15.517], [8.895, 0.476, 19.696], [5.482, 7.646, 16.014]]}, "notes_on_the_results": {"known_limit": "Where our DFT code holds a lanthanide's 4f shell in the core, it uses pslibrary's PAW files with an added f projector. That projector was set by agreement with VASP, so a repeat in VASP isn't wholly independent. "}, "run_times": ["melt and quench of 2 cells with the learned potential PET-MAD, 64 runs (164 atoms): 2,063 to 5,415 s each on 4 vCPUs (AMD EPYC, Intel Xeon).", "r²SCAN relaxation in our DFT code, 128 runs (164 atoms): 121 to 945 s each on 16 vCPUs (AMD EPYC, Intel Xeon).", "HSE06 single point in our DFT code, 4 runs (164 atoms): 488 to 1,310 s each on 16 vCPUs (AMD EPYC, Intel Xeon)."]}